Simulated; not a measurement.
{"formula": "SbP2", "space_group": "C2/m", "property": "band gap", "method": {"name": "HSE06, without phonons or spin–orbit coupling, but for the values that name the coupling", "program": "dft", "known_error": "In our tests HSE06 closed several narrow gaps, of up to 0.3 eV, and an optical one of 0.75 eV. A zero can also be false where the real crystal has a lower symmetry."}, "values": {"band_gap_eV": 0.0, "band_gap_with_spin_orbit_eV": 0.0}, "structure": {"cell": {"a": 15.165, "b": 3.27, "c": 5.969, "beta": 106.86}, "sites": [["Sb", "4i", 0.1624, 0, 0.468], ["P", "4i", 0.142, 0, 0.0167], ["P", "4i", 0.4566, 0, 0.1232]], "relaxed_in": "r²SCAN+rVV10", "starting_structure": "a calculated one from the Alexandria database"}, "ground_state": {"method": "r²SCAN+rVV10", "program": "dft", "energy_above_hull_meV_per_atom": 115, "band_gap_eV": 0.0, "band_gap_with_spin_orbit_eV": 0.0, "magnetic_order": "none"}, "notes_on_the_results": {"notes": ["When HSE06 is made self-consistent with spin–orbit coupling, there is still no gap.", "The remaining notes are on the crystal's structure and ground state.", "Another structure of this formula, one from Alexandria in space group C2/m too but with its atoms arranged differently, lies 62 meV per atom below the crystal."]}, "run_times": {"this_property": ["HSE06 single point with band energies (6 atoms, 135 k-points, bands at 7 k-points): 14 s on 16 vCPUs (Intel Xeon).", "r²SCAN+SOC single point with band energies (6 atoms, 200 k-points, with a search for the band edges over many further k-points): 13 s on 16 vCPUs (Intel Xeon).", "HSE06+SOC single point with band energies (6 atoms, 135 k-points, bands at 5 k-points): 2.4 min on 16 vCPUs (Intel Xeon).", "r²SCAN single point (6 atoms, 64 k-points): 10 s on 4 vCPUs (Intel Xeon).", "r²SCAN single point (6 atoms, 756 k-points): 8 s on 16 vCPUs (Intel Xeon).", "r²SCAN single point with band energies (6 atoms, 336 k-points, bands at 463 k-points): 8 s on 16 vCPUs (Intel Xeon).", "Together these used 51 vCPU-minutes."]}}